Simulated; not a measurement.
{"formula": "Tl2ScF5", "space_group": "C2/c", "property": "refractive index and optical absorption", "method": {"name": "r²SCAN by independent particles, moved to HSE06's gap, without excitons, local fields, phonons or spin–orbit coupling", "program": "dft", "known_error": "In our tests on 54 crystals with direct gaps over 1.2 eV, it missed the refractive index measured below the gap by 3% on average, while Abbe numbers were about a quarter too high, and absorption near the edge was often only half the measured."}, "notes": ["If p, d or f levels of Tl form a band edge, spin–orbit coupling mixes them, which can brighten a weak or forbidden transition, though not one that parity forbids, and can shrink the spread between polarisations.", "The onsets share the error of HSE06's gap. In our tests on ten halides of Tl or Pb, HSE06 without spin–orbit coupling missed the measured gap by 0.3 eV on average, either way.", "In our tests on five halides of Tl or Pb, HSE06's gap with the coupling was 0.4 to 1.0 eV narrower than the measured one.", "Coordinates of k are in the reciprocal axes of the conventional cell.", "The remaining notes are on the crystal's structure and ground state.", "The gap of a halide in r²SCAN is typically 25 to 35% too narrow, by our tests.", "With spin–orbit coupling a gap in r²SCAN is usually too narrow, so it needn't be nearer the real one than the gap without."], "caution": "Some of these results are doubtful; see the notes after them.", "structure": {"cell": {"a": 13.694, "b": 6.258, "c": 7.9, "beta": 122.46}, "sites": [["Tl", "8f", 0.1633, 0.4931, 0.4847], ["Sc", "4a", 0, 0, 0], ["F", "4e", 0, 0.898, 0.25], ["F", "8f", 0.0508, 0.2912, 0.1198], ["F", "8f", 0.1639, 0.1016, 0.6255]], "relaxed_in": "r²SCAN", "starting_structure": "a calculated one from the Alexandria database"}, "values": {"refractive_index_at_long_wavelengths": 1.77, "electronic_permittivity": 3.13, "refractive_index_at_589_nm": 1.81, "refractive_index_at_589_nm_by_polarisation": {"nearly perpendicular to the ab plane": 1.78, "at 6° from a": 1.8, "along b": 1.83}, "birefringence_at_long_wavelengths": 0.042, "birefringence_at_589_nm": 0.047, "abbe_number": 30, "onset_of_direct_absorption_at_1_per_μm_eV": 5.38, "onset_above_band_gap_eV": 0.35, "onset_of_direct_absorption_at_10_per_μm_eV": 5.67, "direct_absorption_at_589_nm_per_μm": 0, "efficiency_of_an_ideal_solar_cell_0.5_μm_thick_by_direct_absorption_percent": 0.0}, "ground_state": {"method": "r²SCAN", "program": "dft", "energy_above_hull_meV_per_atom": 0, "magnetic_order": "none"}, "notes_on_the_results": {"notes": ["Every transition is moved up by 0.63 eV, which makes the least direct gap 5.18 eV, as in HSE06. The band gap in HSE06 is 5.03 eV, and without phonons nothing is absorbed between the two.", "The transition across r²SCAN's least direct gap, at a point near k = (0, 0.63, 0), is weak: its Kane energy 2|p|²/m is 0.09 eV, as a mean over polarisations. The first transition at that point whose mean Kane energy is 1 eV or more lies 0.40 eV higher.", "Some polarisation reaches 1 per μm at 5.33 eV, and at 5.64 eV all of them do, a spread of 0.31 eV. The first polarisation lies along b and the last at 44° from a, 90° apart.", "Up to 12 eV, the mean ε₂, smoothed by 0.1 eV, has peaks of 4.6 at 6.5 eV and 4.1 at 8.8 eV.", "Spin–orbit coupling, which is left out, narrows the least direct gap by 0.16 eV, and may move the onsets by as much."]}, "run_times": {"this_property": ["HSE06 single point with band energies (16 atoms, 3×3×3 k-mesh, bands at 7 k-points): 12 s on 16 vCPUs (AMD EPYC).", "r²SCAN single point with independent-particle optics (16 atoms, 72 k-points, 36-point k-mesh for the optics, 139 bands, k·p interpolation between the k-points): 96 s on 4 vCPUs (Intel Xeon).", "r²SCAN single point with independent-particle optics (16 atoms, 72 k-points, 1 k-point for the optics, 45 empty bands): 34 s on 4 vCPUs (Intel Xeon).", "Together these used 12 vCPU-minutes."]}}